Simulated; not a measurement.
{"formula": "Fe5GaAl4", "space_group": "P4/mmm", "property": "relaxed structure and formation energy", "method": {"name": "r²SCAN", "program": "dft", "known_error": "On magnetic metals in our tests, it missed measured formation enthalpies by 0.08 eV per atom and volumes by 2% on average. Its competing phases and elements may have used one too. Put on one zero, their energies agreed within 0.13 meV per atom in nine of ten, but about one magnetic run in fifty ended in another state."}, "notes": ["A learned potential took the relaxation's first steps, and DFT finished it. No distortion of lower symmetry was looked for, except any that an order of spins or orbitals brings, so the crystal may be unstable against one.", "The hull is built from a list of measured and predicted phases of these elements, in the same method. Most of those were relaxed by a learned potential and then loosely by DFT, which in a few left the potential's cell as it was.", "In our tests the cohesive energies of 22 transition metals missed by 0.4 eV per atom on average, and a compound carries its elements' errors in proportion.", "The states at the Fermi level are averaged over about 0.1 eV.", "A label such as Fe1 counts that element's sites, in the structure's order.", "The formation energy is relative to ferromagnetic bcc Fe, α-Ga and fcc Al.", "Our list of phases has no other structure of this formula, so none was compared.", "r²SCAN puts the magnetic metals Cr, Fe and Co too low in energy beside many of their compounds, so one that has been made can seem unstable, most of all where that element is among its competing phases. In our tests, the formation energies of CoSb, Co₂P, Zr₂Co, HfCo₂, FeGe, FeSi and Cr₃Si lay about 0.1 to 0.2 eV per atom above measured ones, but those of Pt's alloys with Cr or Fe (CrPt₃, FePt, FePt₃ and Fe₃Pt) lay about as far below.", "r²SCAN can give a metal moments that are too large, or that the real one lacks, and can choose the wrong order."], "caution": "Some of these results are doubtful; see the notes after them.", "values": {"formation_energy_eV_per_atom": -0.224, "energy_above_hull_meV_per_atom": 2, "cohesive_energy_eV_per_atom": 4.28, "band_gap_eV": 0.0, "states_at_fermi_level_per_eV_per_atom": 0.21, "unenhanced_sommerfeld_coefficient_mJ_per_K2_per_mol_of_atoms": 0.5, "density_g_per_cm3": 5.93, "volume_Å3_per_atom": 12.79, "magnetic_order": "antiferromagnetic", "kind_of_order_is_decided_in_this_method": true, "net_moment_μB_per_formula_unit": 0.0, "dimensions_of_bonding": 3, "is_polar": false, "nearest_neighbours_Å": {"Al–Al": 2.62, "Fe–Fe": 2.62, "Ga–Ga": 2.62}, "neighbours": {"Fe1": "4 Fe at 2.62 Å and 8 Al at 2.62 Å [cuboctahedron]", "Fe2": "4 Fe at 2.62 Å and 8 Al at 2.63 Å [cuboctahedron]", "Fe3": "4 Fe at 2.62 Å, 4 Al at 2.63 Å and 4 Ga at 2.63 Å [cuboctahedron]", "Ga": "4 Ga at 2.62 Å and 8 Fe at 2.63 Å [cuboctahedron]", "Al1": "4 Al at 2.62 Å and 8 Fe (4 at 2.62 and 4 at 2.63 Å) [cuboctahedron]", "Al2": "4 Al at 2.62 Å and 8 Fe at 2.63 Å [cuboctahedron]"}, "shortest_distances_of_other_pairs_Å": {"Ga–Al": 3.74}, "lowest_mixture_of_other_formulas": [{"formula": "Fe4GaAl3", "space_group": "Pmmm", "share_of_atoms": 0.8, "formation_energy_eV_per_atom": -0.222, "structure_is_from": "Alexandria"}, {"formula": "Fe3Al4", "space_group": "C2/m", "share_of_atoms": 0.14, "formation_energy_eV_per_atom": -0.251, "structure_is_by_analogy": true}, {"formula": "Fe2Al", "space_group": "P-3m1", "share_of_atoms": 0.06, "formation_energy_eV_per_atom": -0.227, "structure_is_from": "Alexandria"}], "energy_above_that_mixture_meV_per_atom": 2}, "structure": {"cell": {"a": 2.62, "c": 18.638}, "sites": [["Fe", "1a", 0, 0, 0], ["Fe", "2g", 0, 0, 0.1997], ["Fe", "2g", 0, 0, 0.3995], ["Ga", "1d", 0.5, 0.5, 0.5], ["Al", "2h", 0.5, 0.5, 0.0997], ["Al", "2h", 0.5, 0.5, 0.2995]], "relaxed_in": "r²SCAN", "before_relaxation": {"source": "a calculated one from the Alexandria database", "space_group": "P4/mmm", "cell": {"a": 2.877, "c": 14.411}, "sites": [["Fe", "1a", 0, 0, 0], ["Fe", "2g", 0, 0, 0.1993], ["Fe", "2g", 0, 0, 0.3999], ["Ga", "1d", 0.5, 0.5, 0.5], ["Al", "2h", 0.5, 0.5, 0.0999], ["Al", "2h", 0.5, 0.5, 0.2977]]}}, "notes_on_the_results": {"notes": ["The crystal's relaxation moved far from the starting structure.", "It has no gap, as the valence and conduction bands overlap, by at least 0.59 eV."]}, "run_times": {"relaxation_and_ground_state": ["The learned potential PET-OMat, first guess at the structure, which DFT may not use (10 atoms): 11 s on 4 vCPUs (Intel Xeon).", "r²SCAN single point, 57 runs: from 5 s (10 atoms, 242 k-points, light settings) to 40 s (10 atoms, 676 k-points, spin-polarised) on 4 vCPUs, summing to 18 min.", "r²SCAN single point, 4 runs (20 atoms, spin-polarised, light settings): from 6 s (169 k-points) to 17 s (162 k-points) on 16 vCPUs, summing to 44 s.", "r²SCAN relaxation (10 atoms, 324 k-points, spin-polarised, 21 steps): 45 s on 16 vCPUs (Intel Xeon).", "r²SCAN relaxation, 8 runs (spin-polarised): from 22 s (10 atoms, 288 k-points, 3 steps) to 86 s (20 atoms, 196 k-points, 7 steps) on 4 vCPUs, summing to 7.3 min.", "r²SCAN single point with band energies, 2 runs (20 atoms, 338 k-points, spin-polarised): 46 s (bands at 14 k-points) and 1.8 min (bands at 131 k-points) on 4 vCPUs (Intel Xeon 6975P-C).", "r²SCAN single point with band energies (20 atoms, 338 k-points, bands at 330 k-points, spin-polarised): 5 s on one H100 GPU.", "Together these used 2.2 vCPU-hours and 5 s of an H100."]}}